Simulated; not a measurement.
{"formula": "BiSbTe3", "space_group": "P2/m", "property": "point defect", "of": {"defect": "Bi on Sb's site"}, "method": {"name": "HSE06 supercell at one k-point, with the atoms relaxed from where r²SCAN+rVV10 left them after a search in PBEsol, and corrected for its size, with r²SCAN+rVV10's changes of energy in a larger supercell of 100 atoms", "program": "VASP 6.6.1, with our DFT code for the band gap and the permittivities, and pydefect 0.10.1 for the correction", "known_error": "This sort of defect wasn't checked systematically, but donors' levels deeper than 0.1 eV were 0.3 eV from measured ones on average, and anion vacancies' 0.5 eV; those tests had no larger supercell and no relaxation in the hybrid."}, "notes": ["An electron that might trap itself beside it wasn't sought. Only the nearest neighbours are listed, so longer bonds may be left out.", "The remaining notes are on the crystal's structure and ground state.", "The ground state's two gaps alone don't show whether spin–orbit coupling has inverted the bands.", "Without spin–orbit coupling, the gap in r²SCAN+rVV10 of a compound of Pb, Bi or Po can be far wider than the real one, as it is in PbTe and Bi₂Te₃.", "With spin–orbit coupling a gap in r²SCAN+rVV10 is usually too narrow, unless the bands are inverted, so it needn't be nearer the real one than the gap without."], "caution": "Some of these results are doubtful; see the notes after them.", "structure": {"cell": {"a": 7.521, "b": 4.338, "c": 10.715, "beta": 103.49}, "sites": [["Bi", "2m", 0.3964, 0, 0.1946], ["Sb", "2n", 0.1015, 0.5, 0.8087], ["Te", "1a", 0, 0, 0], ["Te", "1e", 0.5, 0.5, 0], ["Te", "2m", 0.207, 0, 0.6467], ["Te", "2n", 0.2762, 0.5, 0.3593]], "relaxed_in": "r²SCAN+rVV10", "starting_structure": "an ordered model of a disordered alloy, made by putting other elements into a structure from the Materials Project or the Crystallography Open Database and relaxing it with the learned potential PET-OMat"}, "values": {"host_band_gap_eV": 0.64, "stable_charges": [0], "transition_levels": []}, "ground_state": {"method": "r²SCAN+rVV10", "program": "our DFT code", "energy_above_hull_meV_per_atom": 0, "magnetic_order": "none"}, "notes_on_the_results": {"notes": ["Charges from +2 to −2 were calculated, in a supercell of 50 atoms whose images lie 11.5 Å apart. There, at one mean-value k-point, away from Γ, VASP relaxed 32 defect structures with PBEsol, and then, with r²SCAN+rVV10, the best at each charge that the defect held. A relaxation stops, often at its first step in the second functional, once it is predicted to gain under 4 meV more in the first or 8 meV in the second, and that gain is counted. One that runs out of steps may have up to 50 meV left. The size correction (after Kumagai and Oba) uses a static permittivity of 23 to 154 by axis, from our DFT code's perturbation theory with r²SCAN. That functional gives this crystal a direct gap of only 0.49 eV, so the permittivity is a rough one, from a coarse k-mesh that avoids the points of high symmetry.", "VASP then relaxed the perfect cell and two of the defect's structures in HSE06, on the same lattice but without dispersion forces. The perfect cell's atoms moved by up to 0.06 Å, which gained 0.09 eV, and the defect's structures were given the same moves beforehand. The valence-band top is the perfect cell's highest level, moved by r²SCAN's step from its k-point to the true top. The gap of 0.64 eV is HSE06's by our DFT code on r²SCAN's structure, plus the 0.01 eV by which relaxing widened it at the cell's k-point. These values leave out spin–orbit coupling, which narrows the ground state's gap by 0.37 eV.", "With r²SCAN+rVV10, VASP also relaxed the states that are stable or nearly so in a larger supercell, of 100 atoms whose images lie 15.1 Å apart, and corrected them likewise. That changed their energies by 0.00 eV at 0. HSE06 wasn't run in that cell, and its energies at those charges are given the same changes.", "The defect is neutral at every Fermi level, with no level found in the gap. No positive state was found to be stable in the gap (though the crossing (+2/0) lies only 0.31 eV inside the valence band). No negative state was found to be stable in the gap.", "Counting from the valence-band top, the study from r²SCAN+rVV10's energies, in HSE06's gap of 0.63 eV on r²SCAN's structure, has no level in the gap.", "At a charge of 0, it has 6 Te at 3.06 to 3.25 Å, where Sb had 6 Te at 2.95 to 3.19 Å.", "At a charge of +2 it can rearrange, but the best such structure that was found misses being stable by 0.62 eV where it comes nearest: it has 6 Te at 3.06 to 3.21 Å, where Sb had 6 Te at 2.95 to 3.19 Å, and lies 0.4 Å off the site, and 2 Te atoms have moved 0.8 to 0.9 Å off their sites.", "The defect's own relaxation in HSE06 gained 0.06 eV at +2 and 0.01 eV at 0."]}, "run_times": {"this_property": ["Our DFT code, r²SCAN single point, 2 runs (10 atoms): 9 s (30 k-points) and 19 s (120 k-points) on 4 vCPUs (AMD EPYC).", "Our DFT code, r²SCAN single point with band energies (10 atoms, 72 k-points, bands at 124 k-points): 15 s on 16 vCPUs (AMD EPYC).", "Our DFT code, r²SCAN single point with band energies, 3 runs (10 atoms): from 14 s (70 k-points, bands at 4 k-points) to 20 s (72 k-points, bands at 33 k-points) on 4 vCPUs (AMD EPYC), summing to 49 s.", "Our DFT code, HSE06 single point with band energies (10 atoms, 50 k-points, bands at 7 k-points): 4.8 min on 16 vCPUs (AMD EPYC).", "Our DFT code, r²SCAN DFPT permittivity and Born charges with their ground state (10 atoms, 30 k-points): 2.0 min on 16 vCPUs (AMD EPYC).", "Our DFT code, r²SCAN DFPT Γ-point phonons with their ground state (10 atoms, 30 k-points): 6.3 min on 16 vCPUs (AMD EPYC).", "pydefect, finite-size charge corrections, 32 runs: 2 to 3 s each on 4 vCPUs, summing to 76 s.", "Its runs, timed or not, include those on the perfect crystal, and the semilocal search for the defect's structures."]}}